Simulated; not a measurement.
{"formula": "K2Zn2(SO4)3", "space_group": "P2_13", "property": "relaxed structure and formation energy", "method": {"name": "r²SCAN", "program": "dft", "known_error": "On oxides and halides in our tests, it missed measured formation enthalpies by 0.07 eV per atom and volumes by 1% on average. Its competing phases and elements may have used any of our builds. Put on one zero, their energies agreed within 0.13 meV per atom in nine of ten, but about one magnetic run in fifty ended in another state."}, "notes": ["A learned potential took the relaxation's first steps, and DFT finished it. No distortion of lower symmetry was looked for, except any that an order of spins or orbitals brings, so the crystal may be unstable against one.", "The hull is built from a list of measured and predicted phases of these elements, in the same method. Most of those were relaxed by a learned potential and then loosely by DFT, which in a few left the potential's cell as it was.", "A label such as K1 counts that element's sites, in the structure's order.", "The formation energy is relative to bcc K, hcp Zn, orthorhombic S₈ and O₂ molecules.", "Our list of phases has no other structure of this formula, so none was compared.", "The gap in r²SCAN is typically 20 to 30% too narrow, by our tests."], "values": {"formation_energy_eV_per_atom": -1.754, "energy_above_hull_meV_per_atom": 1, "cohesive_energy_eV_per_atom": 4.26, "band_gap_eV": 5.54, "gap_is_direct": false, "least_direct_gap_eV": 5.58, "density_g_per_cm3": 3.38, "volume_Å3_per_atom": 12.84, "magnetic_order": "none", "dimensions_of_bonding": 3, "is_polar": false, "nearest_neighbours_Å": {"S–O": 1.47, "Zn–O": 2.05, "K–O": 2.83}, "neighbours": {"K1": "9 O (3 at 2.83, 3 at 2.95 and 3 at 3.09 Å) [3 more O at 3.52 Å]", "K2": "15 O at 2.89 to 3.30 Å", "Zn1": "6 O (3 at 2.05 and 3 at 2.08 Å) [ZnO₆ octahedron, angles 82 to 95°]", "Zn2": "6 O (3 at 2.07 and 3 at 2.12 Å) [ZnO₆ octahedron, angles 86 to 96°]", "S": "4 O (2 at 1.47, 1 at 1.48 and 1 at 1.49 Å)", "O1": "1 S at 1.49 Å, 1 Zn at 2.07 Å (S–O–Zn 126°) and 2 K at 2.83 and 3.30 Å", "O2": "1 S at 1.48 Å, 1 Zn at 2.08 Å (S–O–Zn 148°) and 3 K (1 at 3.07, 1 at 3.09 and 1 at 3.23 Å)", "O3": "1 S at 1.47 Å, 1 Zn at 2.12 Å (S–O–Zn 165°) and 2 K at 2.95 and 3.06 Å", "O4": "1 S at 1.47 Å, 1 Zn at 2.05 Å (S–O–Zn 146°) and 1 K at 2.89 Å"}, "shortest_distances_of_other_pairs_Å": {"K–S": 3.39, "K–Zn": 3.78}, "lowest_mixture_of_other_formulas": [{"formula": "K2Zn(SO4)2", "space_group": "P2_1/c", "share_of_atoms": 0.684, "formation_energy_eV_per_atom": -1.842, "structure_is_from": "the Materials Project"}, {"formula": "ZnSO4", "space_group": "Pnma", "share_of_atoms": 0.316, "formation_energy_eV_per_atom": -1.566, "structure_is_from": "the Materials Project"}], "energy_above_that_mixture_meV_per_atom": 1}, "structure": {"cell": {"a": 9.919}, "sites": [["K", "4a", 0.0502, 0.0502, 0.0502], ["K", "4a", 0.8153, 0.8153, 0.8153], ["Zn", "4a", 0.3354, 0.3354, 0.3354], ["Zn", "4a", 0.592, 0.592, 0.592], ["S", "12b", 0.0194, 0.2188, 0.3769], ["O", "12b", 0.0002, 0.5779, 0.1701], ["O", "12b", 0.0036, 0.5559, 0.7567], ["O", "12b", 0.0367, 0.8109, 0.2255], ["O", "12b", 0.0967, 0.8373, 0.7444]], "relaxed_in": "r²SCAN", "before_relaxation": {"source": "a calculated one from the Materials Project", "space_group": "P2_13", "cell": {"a": 9.9}, "sites": [["K", "4a", 0.0499, 0.0499, 0.0499], ["K", "4a", 0.8153, 0.8153, 0.8153], ["Zn", "4a", 0.3344, 0.3344, 0.3344], ["Zn", "4a", 0.592, 0.592, 0.592], ["S", "12b", 0.0185, 0.2188, 0.3766], ["O", "12b", 0.0007, 0.578, 0.1706], ["O", "12b", 0.0027, 0.5575, 0.757], ["O", "12b", 0.0368, 0.8107, 0.2259], ["O", "12b", 0.0962, 0.8385, 0.7446]]}}, "measured": ["The measured refractive index is 1.592, on a sample made by melting (Swanson et al., NBS Monograph 25, Section 6, 1968)."], "notes_on_the_results": {"notes": ["Through its 6 O, each Zn shares corners with 6 S. Through its 4 O, S shares corners with 4 Zn. That count leaves out K.", "The relaxed crystal is itself among the listed phases, one from the Materials Project, and the Materials Project or the COD lists a sample in its space group.", "No moments survive from a start with parallel spins.", "The band gap is indirect, from a point near k = (0.33, 0, 0) to Γ. At their nearest, the two edges' k-points lie 0.21 Å⁻¹ apart. The least direct gap lies at Γ. Here k is in the reciprocal axes of the conventional cell."]}, "run_times": {"relaxation_and_ground_state": ["The learned potential PET-MAD, first guess at the structure, which DFT may not use (76 atoms): 19 s on 4 vCPUs (AMD EPYC).", "r²SCAN single point, 2 runs (76 atoms): 15 s (3×3×3 k-mesh, spin-polarised) and 24 s (54 k-points) on 16 vCPUs.", "r²SCAN relaxation (76 atoms, 3×3×3 k-mesh, 5 steps): 20 s on 16 vCPUs (AMD EPYC).", "r²SCAN single point with band energies, 2 runs (76 atoms, 3×3×3 k-mesh): 25 s (bands at 13 k-points) and 27 s (bands at 19 k-points) on 16 vCPUs (AMD EPYC).", "Together these used 31 vCPU-minutes."]}}